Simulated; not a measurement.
{"formula": "ErPt3", "space_group": "Pm-3m", "property": "relaxed structure and ground state", "method": {"name": "BLYP", "program": "our DFT code", "in_general": "The crystal is relaxed with density functional theory in our DFT code, a plane-wave PAW code, using BLYP, a GGA functional, with spin. DFT starts from a learned potential's guess (PET-MAD or PET-OMat) where that lies near the starting structure, and from the starting structure too where the guess goes far. A few collinear magnetic orders are tried wherever a moment survives, and the relaxation keeps the starting symmetry unless such an order lowers it. All this is at 0 K, for perfectly ordered crystals, without zero-point energy, spin–orbit coupling, a Hubbard U or long-range dispersion forces.", "caveats": ["Holding 4f in the core can leave false steps in formation energy against La and Lu, which keep it in the valence. We haven't measured them in BLYP. A frozen 4f shell overstates the lanthanides' contraction. In our r²SCAN tests against measured cells, insulators' volumes were typically 2% too large with Pr or Nd and 1 to 2% too small with Dy to Tm, against 0.5% too large with Y, La or Lu.", "Our PAW files hold the 4f electrons of Er in the core, as those of a trivalent ion, so its 4f moments and levels are left out unless a method treats that shell by name."]}, "notes": ["Er is calculated as trivalent, with its 4f electrons held in the core, so their moment and levels are left out. Its PAW file is pslibrary's, regenerated by Quantum ESPRESSO 7.5's atomic code with an added f projector that was set by agreement with VASP.", "Holding 4f in the core can leave false steps in formation energy against La and Lu, which keep it in the valence. We haven't measured them in BLYP. A frozen 4f shell overstates the lanthanides' contraction. In our r²SCAN tests against measured cells, insulators' volumes were typically 2% too large with Pr or Nd and 1 to 2% too small with Dy to Tm, against 0.5% too large with Y, La or Lu."], "structure": {"cell": {"a": 4.182}, "sites": [["Er", "1a", 0, 0, 0], ["Pt", "3c", 0, 0.5, 0.5]], "relaxed_in": "BLYP", "starting_structure": "a measured one from the Crystallography Open Database", "before_relaxation": {"space_group": "Pm-3m", "cell": {"a": 4.052}, "sites": [["Er", "1a", 0, 0, 0], ["Pt", "3c", 0, 0.5, 0.5]]}}, "values": {"volume_Å3_per_atom": 18.28, "density_g_per_cm3": 17.09, "formation_energy_eV_per_atom": -1.108, "band_gap_eV": 0.0, "magnetic_order_without_4f_moments": "none"}, "measured": ["Measured at an unlisted temperature: a = 4.052 Å (Erdmann and Keller, Journal of Solid State Chemistry 7, 40, 1973; COD 1524324). The relaxed volume is 9.9% larger."], "notes_on_the_results": {"notes": ["Relaxed ErPt₃: space group Pm-3m, 4 atoms in the primitive cell, 18.28 Å³ per atom, 17.09 g/cm³", "Neighbours: Er has 12 Pt at 2.96 Å [cuboctahedron]. Pt has 4 Er at 2.96 Å and 8 Pt at 2.96 Å [cuboctahedron].", "Formation energy: −1.108 eV per atom, from hcp Er (space group P6_3/mmc) and fcc Pt (space group Fm-3m).", "Magnetism: no moments. No lower state came from starting with parallel or opposed spins. Er's 4f moment is left out, since its 4f electrons are held in the core.", "Band gap (BLYP): none, so it is a metal. The density of states at the Fermi level, averaged over about 0.1 eV, is 0.82 per eV per atom."]}, "run_times": {"this_calculation": ["The learned potential PET-OMat, first guess at the structure, which DFT may not use (4 atoms): 12 s on 4 vCPUs (Intel Xeon).", "Our DFT code, BLYP single point, 11 runs: from 1 s (4 atoms, 500 k-points, light settings) to 9 s (8 atoms, 216 k-points, spin-polarised, light settings) on 4 vCPUs (AMD EPYC), summing to 45 s.", "Our DFT code, BLYP relaxation, 2 runs (4 atoms): 5 s (9×9×9 k-mesh, 6 steps) and 16 s (2,916 k-points, 4 steps) on 4 vCPUs (AMD EPYC).", "Our DFT code, BLYP single point with band energies (4 atoms, 686 k-points, bands at 118 k-points): 3 s on 4 vCPUs (AMD EPYC).", "Together these used 5.4 vCPU-minutes."]}}